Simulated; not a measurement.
{"formula": "Cr4MnAl", "space_group": "P4/mmm", "property": "electric field gradients and quadrupole couplings", "method": {"name": "r²SCAN", "program": "dft", "known_error": "In our tests on 74 crystals, none a known magnet or with a U, 83 quadrupole couplings lay typically 10% from the measured ones, but small ones can be far off, and in four salts with nearly degenerate d orbitals Fe's Mössbauer splittings were mostly 1.6 to 3 times too large."}, "notes": ["The gradients are for atoms at rest. Vzz is the tensor's principal value of largest size. A coupling is the size of eQVzz/h, for the isotope's tabulated quadrupole moment Q (Stone, IAEA, INDC(NDS)-0833, 2021). A site's number counts its element's sites in the structure's order.", "The gradients are those of the magnetic state, whose order, uneven filling of the orbitals or slight distortion can give a site a gradient or an asymmetry that the structure's symmetry forbids. Where it makes a site's atoms differ, the largest is given. An NQR line leaves out the hyperfine field of that order, which would split it.", "The remaining notes are on the crystal's structure and ground state.", "r²SCAN puts the magnetic metals Cr, Fe and Co too low in energy beside many of their compounds, so one that has been made can seem unstable, most of all where that element is among its competing phases.", "r²SCAN can give a metal moments that are too large, or that the real one lacks, and can choose the wrong order.", "r²SCAN's large moments on Cr made several metals' volumes over 5% too large in our tests."], "caution": "Some of these results are doubtful; see the notes after them.", "structure": {"cell": {"a": 2.997, "c": 9.068}, "sites": [["Cr", "2g", 0, 0, 0.3259], ["Cr", "2h", 0.5, 0.5, 0.1703], ["Mn", "1a", 0, 0, 0], ["Al", "1d", 0.5, 0.5, 0.5]], "relaxed_in": "r²SCAN", "starting_structure": "a calculated one from the Alexandria database"}, "values": {"sites": {"Cr1": {"Vzz_1e21_V_per_m2": -0.38, "asymmetry": 0.0, "isotope": "53Cr", "quadrupole_coupling_size_MHz": 1.38, "highest_NQR_line_MHz": 0.688}, "Cr2": {"Vzz_1e21_V_per_m2": 0.03}, "Mn": {"Vzz_1e21_V_per_m2": -0.76, "asymmetry": 0.0, "isotope": "55Mn", "quadrupole_coupling_size_MHz": 6.04, "highest_NQR_line_MHz": 1.81}, "Al": {"Vzz_1e21_V_per_m2": -0.32, "asymmetry": 0.0, "Vzz_axis": "along c", "isotope": "27Al", "quadrupole_coupling_size_MHz": 1.15, "highest_NQR_line_MHz": 0.344}}}, "ground_state": {"method": "r²SCAN", "program": "dft", "energy_above_hull_meV_per_atom": 64, "magnetic_order": "ferrimagnetic"}, "notes_on_the_results": {"notes": ["By Löwdin's projections, Al's p orbital along the axis of Vzz holds 0.94 electrons, and the two across it 0.81 each on average. These counts move charge from anions to cations, so they compare only between sites with like neighbours, and to about 0.03 electron. In our tests an imbalance of under 0.2 electron followed the gradient poorly.", "At Cr1, Cr2 and Mn, a coarser mesh of k-points may change the gradient by up to a quarter, or by 0.04 × 10²¹ V/m² where it is small.", "At Cr2 the asymmetry comes out as 0.00, and 53Cr's coupling and highest NQR line as 0.114 and 0.057 MHz. Only Vzz is given as a value, and it shows only that the gradient is near zero, since in a metal so small a one may be mostly the k-mesh's noise."]}, "run_times": {"this_property": ["r²SCAN single point with electric field gradients, 2 runs (6 atoms, spin-polarised): 30 s (2,250 k-points) and 47 s (4,704 k-points) on 16 vCPUs (AMD EPYC).", "r²SCAN single point (6 atoms, 1,152 k-points, spin-polarised): 83 s on 4 vCPUs (AMD EPYC).", "Together these used 26 vCPU-minutes."]}}